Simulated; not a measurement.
{"formula": "CuZrTiS4", "space_group": "Imma", "property": "plasma frequency and Fermi velocity", "method": {"name": "r²SCAN", "program": "The DFT code and BoltzTraP2 26.3.1", "known_error": "In our tests on 28 metals, its plasma frequencies missed the measured ones by 13% in the median and were mostly too high, most of all in the magnets Fe and FeSn, at 1.7 and 2.6 times the measured."}, "notes": ["BoltzTraP2 interpolated the bands from 2471 irreducible k-points. The sums over the Fermi surface are at 300 K, without spin–orbit coupling. The plasma frequency is Drude's, unscreened. All electrons are taken to have one mean free path λ, which isn't calculated. Correlations that make electrons heavier are left out.", "These are the figures of the magnetic order that is given, and can change much with that order.", "The remaining notes are on the crystal's structure and ground state.", "Without a U, r²SCAN can turn an insulating sulfide or selenide with moments into a metal, as r²SCAN did GaV₄S₈ in our tests, though most such metals had no gap in HSE06 either."], "caution": "The crystal's structure or ground state is in some doubt; see the notes after the results.", "structure": {"cell": {"a": 7.142, "b": 7.317, "c": 10.186}, "sites": [["Cu", "4e", 0, 0.25, 0.631], ["Zr", "4a", 0, 0, 0], ["Ti", "4c", 0.25, 0.25, 0.25], ["S", "8h", 0, 0.014, 0.2517], ["S", "8i", 0.2495, 0.25, 0.4931]], "relaxed_in": "r²SCAN", "starting_structure": "a calculated one from the Materials Project"}, "values": {"plasma_frequency_eV": 2.26, "rms_fermi_velocity_1e5_m_per_s": 2.89, "resistivity_times_mean_free_path_1e-16_ohm_m2": 29.6, "lowest_plasma_frequency_eV": 2.04, "highest_plasma_frequency_eV": 2.39, "resistivity_times_mean_free_path_along_best_axis_1e-16_ohm_m2": 25.8, "resistivity_times_mean_free_path_along_worst_axis_1e-16_ohm_m2": 37.4, "spin_polarisation_of_current_percent": 31}, "ground_state": {"method": "r²SCAN", "program": "dft", "energy_above_hull_meV_per_atom": 5, "magnetic_order": "ferromagnetic", "kind_of_order_is_decided_in_this_method": false}, "notes_on_the_results": {"notes": ["The plasma frequency is 2.39 eV along a, 2.35 along c and 2.04 along b, with a root mean square of 2.26.", "The resistivity times λ is 25.8 × 10⁻¹⁶ Ω m² along a, 27.9 along c and 37.4 along b, with a harmonic mean of 29.6.", "The mean plasma frequency is 1.83 eV for the majority spin and 1.33 eV for the minority spin, which add in squares. In these sums the two spins have 0.35 and 0.10 states per eV and atom, with root-mean-square velocities of 2.64 and 3.67 × 10⁵ m/s. With one relaxation time, the current's spin polarisation is 31%, in favour of the majority spin.", "The remaining notes are on the crystal's structure and ground state.", "The magnetic order is undecided, since the lowest states are too close to rank with confidence. DFT often gives a metal weak moments that the real one lacks, so this one's may not be real."]}, "run_times": {"this_property": ["r²SCAN single point with band energies, 13 runs (14 atoms, 384 k-points, spin-polarised): from 24 s (bands at 58 k-points) to 76 s (bands at 320 k-points) on 16 vCPUs (AMD EPYC), summing to 11 min.", "BoltzTraP2, band interpolation and Boltzmann transport, 5 runs (14 atoms, 9 bands): from 4 s (58 irreducible k-points) to 45 s (2,471 irreducible k-points) on 4 vCPUs (AMD EPYC), summing to 68 s.", "Together these used 3.1 vCPU-hours."]}}